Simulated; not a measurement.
{"formula": "Y2Pd3Au3", "space_group": "R32", "property": "electric field gradients and quadrupole couplings", "method": {"name": "r²SCAN", "program": "our DFT code", "known_error": "These runs use's own PAW data, which differ from the ground state's."}, "notes": ["The gradients are for atoms at rest. Vzz is the tensor's principal value of largest size. A coupling is the size of eQVzz/h, for the isotope's tabulated quadrupole moment Q (Stone, IAEA, INDC(NDS)-0833, 2021).", "Spin–orbit coupling is left out, which can move the gradients at and beside Au. In our tests it moved some heavy elements' by next to nothing, and Bi's in Bi₂Se₃ by over half."], "caution": "Some of these results are doubtful; see the notes after them.", "structure": {"cell": {"a": 7.368, "c": 9.726}, "sites": [["Y", "6c", 0, 0, 0.246], ["Pd", "9d", 0.2369, 0, 0], ["Au", "9e", 0.7599, 0, 0.5]], "relaxed_in": "r²SCAN", "starting_structure": "a calculated one from the Alexandria database"}, "values": {"sites": {"Y": {"Vzz_1e21_V_per_m2": -0.88, "asymmetry": 0.0}, "Pd": {"Vzz_1e21_V_per_m2": -7.91, "asymmetry": 0.41, "isotope": "105Pd", "quadrupole_coupling_size_MHz": 126, "highest_NQR_line_MHz": 36.7}, "Au": {"Vzz_1e21_V_per_m2": -25.3, "asymmetry": 0.34, "Vzz_axis": "towards a neighbouring Pd", "isotope": "197Au", "quadrupole_coupling_size_MHz": 334, "highest_NQR_line_MHz": 170}}}, "ground_state": {"method": "r²SCAN", "program": "our DFT code", "energy_above_hull_meV_per_atom": 89, "magnetic_order": "none"}, "notes_on_the_results": {"notes": ["By Löwdin's projections in our DFT code, Au's d orbitals hold 9.66 electrons, and dxy + dx²−y² − (dxz + dyz)/2 − dz² is +0.02, with z along the axis of Vzz. These counts move charge from anions to cations, so they compare only between sites with like neighbours, and to about 0.03 electron. A positive imbalance makes Vzz more positive, but uneven p orbitals, which aren't counted, often outweigh it.", "The gradient at Pd is what is left of large parts that cancel. In our repeats of gradients over 0.3 × 10²¹ V/m² that passed our other checks, our DFT code's and VASP's sizes differed by over a quarter at 3 of 36 sites of Pd.", "The gradient at Au is less sure than the known error says. Those of linear gold(I) were 11 to 38% too small, and those of square-planar gold(III) up to 1.9 mm/s off, most of all where the measured one is near zero.", "At Y and Pd, a coarser mesh of k-points may change the gradient by up to a quarter, or by 0.04 × 10²¹ V/m² where it is small."]}, "run_times": {"this_property": ["Our DFT code, r²SCAN single point with electric field gradients (8 atoms, 2,916 k-points): 1.9 min on 4 vCPUs (Intel Xeon).", "Our DFT code, r²SCAN single point with electric field gradients on a coarser k-mesh as a check (8 atoms, 1,372 k-points): 89 s on 4 vCPUs (Intel Xeon).", "Our DFT code, r²SCAN single point (8 atoms, 9×9×9 k-mesh): 74 s on 4 vCPUs (Intel Xeon).", "Together these used 18 vCPU-minutes."]}}